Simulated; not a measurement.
{"formula": "YMg11Cu", "space_group": "C2/m", "property": "plasma frequency and Fermi velocity", "method": {"name": "r²SCAN", "program": "The DFT code and BoltzTraP2 26.3.1", "known_error": "In our tests on 28 metals, its plasma frequencies missed the measured ones by 13% in the median and were mostly too high, most of all in the magnets Fe and FeSn, at 1.7 and 2.6 times the measured."}, "notes": ["BoltzTraP2 interpolated the bands from 4599 irreducible k-points. The sums over the Fermi surface are at 300 K, without spin–orbit coupling. The plasma frequency is Drude's, unscreened. All electrons are taken to have one mean free path λ, which isn't calculated. Correlations that make electrons heavier are left out."], "structure": {"cell": {"a": 5.689, "b": 14.298, "c": 7.573, "beta": 110.75}, "sites": [["Y", "2a", 0, 0, 0], ["Mg", "2c", 0, 0, 0.5], ["Mg", "4e", 0.25, 0.25, 0], ["Mg", "8j", 0.0961, 0.3976, 0.2185], ["Mg", "8j", 0.1845, 0.1701, 0.3579], ["Cu", "2d", 0, 0.5, 0.5]], "relaxed_in": "r²SCAN", "starting_structure": "a calculated one from the Alexandria database"}, "values": {"plasma_frequency_eV": 4.31, "rms_fermi_velocity_1e5_m_per_s": 6.46, "resistivity_times_mean_free_path_1e-16_ohm_m2": 18.4, "lowest_plasma_frequency_eV": 3.93, "highest_plasma_frequency_eV": 4.98, "resistivity_times_mean_free_path_along_best_axis_1e-16_ohm_m2": 14.6, "resistivity_times_mean_free_path_along_worst_axis_1e-16_ohm_m2": 21.4}, "ground_state": {"method": "r²SCAN", "program": "dft", "energy_above_hull_meV_per_atom": 22, "magnetic_order": "none"}, "notes_on_the_results": {"notes": ["The plasma frequency is 4.98 eV at 3° from a, 3.94 at 3° from the normal to the ab plane and 3.93 along b, with a root mean square of 4.31. On their own k-mesh, these sums have 0.38 states per eV and atom at the Fermi level.", "The resistivity times λ is 14.6 × 10⁻¹⁶ Ω m² at 5° from a, 20.9 at 5° from the normal to the ab plane and 21.4 along b, with a harmonic mean of 18.4."]}, "run_times": {"this_property": ["r²SCAN single point with band energies, 11 runs (13 atoms, 192 k-points): from 14 s (bands at 97 k-points) to 69 s (bands at 1,533 k-points) on 16 vCPUs, summing to 5.7 min.", "BoltzTraP2, band interpolation and Boltzmann transport, 4 runs (13 atoms, 7 bands): from 5 s (97 irreducible k-points) to 22 s (1,646 irreducible k-points) on 4 vCPUs (AMD EPYC), summing to 41 s.", "BoltzTraP2, band interpolation and Boltzmann transport (13 atoms, 7 bands, 4,599 irreducible k-points): 45 s on 32 vCPUs (AMD EPYC).", "Together these used 2.0 vCPU-hours."]}}